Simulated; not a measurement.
{"material": "amorphous Ge₁₅Sb₁₂Se₄₇Te₂₆", "family": "infrared chalcogenide glasses", "design": {"base": "Se", "second": "Ge", "second_percent": 15, "third": "Sb", "third_percent": 12, "fourth": "Te", "fourth_percent": 26}, "nominal_atomic_percent": {"Ge": 15.0, "Sb": 12.0, "Se": 47.0, "Te": 26.0}, "method": "A learned potential (a NEP) cooled 6 melts of about 100 atoms (starting temperature 1200 K) at 0.7 K/ps, under 0.3 GPa, and another, PET-MAD, annealed them. r²SCAN+rVV10 then relaxed each glass's atoms and volume at 0 K. The melts were cooled under a load, which was chosen to bring six trial glasses near their measured densities. So fast a quench leaves more disorder than a real glass has, and the composition may really crystallise or unmix. The cells were relaxed in r²SCAN+rVV10 at one k-point, without spin, first by VASP and then more tightly by our DFT code, which moved a cell's atoms by up to 2.29 Å. The density, the neighbours, the spectrum and HSE06's levels are our DFT code's, of the cells as it left them. The moduli, the formation energy and any dielectric constant are VASP's, of the cells as VASP had left them. A cell counts as relaxed if no force is over 0.15 eV/Å. A learned potential proposes how the ions follow a strain or a field, and directions in which it slides are pinned. That can leave one cell's modulus a fifth too high. The moduli are Voigt's averages, an upper bound. Neighbours are counted within 0.4 Å of the sum of their covalent radii but not across four-membered rings, and their means are over the atoms. The mean bond length averages each kind of bond's median. The formation energy is from the elements' crystals and molecules, whose runs had their own cutoff and k-meshes, with no correction. The electrons' responses are plain r²SCAN's. The spectrum is our DFT code's, of independent electrons on a 2×2×2 mesh, with the empty bands raised by HSE06's shift. Tauc's line is fitted where α is 100,000 to 400,000 per cm. The index is at 1550 nm, from that spectrum alone. The index leaves out the defects' absorption, below the Tauc gap or under 0.25 eV in r²SCAN. From that cut up to the foot of the range of Tauc's fit, or to 0.2 eV above the cut if that is higher, ε₂ is capped by a curve of Tauc's form, (1 − cut/E)², which is scaled to meet the spectrum there, so that ε₂ falls to zero with no step. That shape is a choice. The index's standard error holds the cut and the cap still. A nearly gapless cell's index can be a fifth from the others'. The gap between a cell's HSE06 levels is left out where its gap at Γ in r²SCAN+rVV10 is under 0.25 eV, as such a cell may have a lower state with spin. In plain r²SCAN the mean gap of the cells whose HSE06 gaps are given is 0.71 eV at Γ, but 0.57 eV on the spectrum's mesh, so a gap at Γ can overstate a cell's band gap.", "check_against_measurements": {"summary": "Against measurements on chalcogenide films and glasses, this method's mean error, and its root-mean-square error in a change, were: density 3% low and 4% (32 cases, and 1 with no value); Young's modulus 14% low and 20% (32 cases); index 7% high and 11% (18 cases); dielectric constant κ 4% high and 24% (8 cases, and 2 with no value); Tauc gap 22% low and 29% (27 cases). Over amorphous materials of all sorts, they were 1% high and 2% for 50 bond lengths, and 1% high and 13% for 53 coordination numbers. Between like materials the Tauc gap did no better than predicting no change. There were too few cases to judge dielectric constant κ. No formation energy or thermal conductivity was compared. The check didn't have the cap on the spectrum, or our DFT code's relaxation, spectra and levels, so the errors with those are untested.", "properties": {"density": {"bar": "met", "least_change_taken_as_resolved": "10%"}, "Young's modulus": {"bar": "missed, with an error in a change of 20%, against a bar of 13% and 44% for predicting no change", "least_change_taken_as_resolved": "22%"}, "refractive index": {"bar": "missed, with an error in a change of 11%, against a bar of 3.5% and 22% for predicting no change", "least_change_taken_as_resolved": "13%"}, "mean bond length": {"bar": "missed, with an error in a change of 2.7% among films, against a bar of 2% and 22% for predicting no change", "least_change_taken_as_resolved": "4%"}, "mean coordination number": {"bar": "missed, with an error in a change of 13% (15% among films), against a bar of 10% and 69% for predicting no change", "least_change_taken_as_resolved": "17%"}}, "failed": {"Tauc gap, between like materials": "an error in a change of 29%, against a bar of 9% and 24% for predicting no change"}}, "density_g_per_cm3": {"mean": 4.924, "standard_error": 0.033, "cells": 6}, "youngs_modulus_gpa": null, "refractive_index": {"mean": 3.14, "standard_error": 0.031, "cells": 6}, "tauc_gap_ev": {"mean": 1.117, "standard_error": 0.021, "cells": 6}, "mean_coordination": {"mean": 2.467, "standard_error": 0.014, "cells": 6}, "mean_bond_length_angstrom": {"mean": 2.548, "standard_error": 0.003, "cells": 6}, "formation_energy_ev_per_atom": {"mean": -0.103, "standard_error": 0.004, "cells": 6}, "reuss_lower_bound_on_youngs_modulus_gpa": null, "neighbours": {"Ge": {"Se": {"number": 3.578, "median_distance_angstrom": 2.379}, "Te": {"number": 0.4, "median_distance_angstrom": 2.623}}, "Sb": {"Sb": {"number": 0.028, "median_distance_angstrom": 2.946}, "Se": {"number": 2.403, "median_distance_angstrom": 2.625}, "Te": {"number": 0.611, "median_distance_angstrom": 2.861}}, "Se": {"Ge": {"number": 1.142, "median_distance_angstrom": 2.379}, "Sb": {"number": 0.613, "median_distance_angstrom": 2.625}, "Se": {"number": 0.035, "median_distance_angstrom": 2.38}, "Te": {"number": 0.223, "median_distance_angstrom": 2.579}}, "Te": {"Ge": {"number": 0.231, "median_distance_angstrom": 2.623}, "Sb": {"number": 0.282, "median_distance_angstrom": 2.861}, "Se": {"number": 0.404, "median_distance_angstrom": 2.579}, "Te": {"number": 1.218, "median_distance_angstrom": 2.789}}}, "spectrum": {"note": "Near and below the gap it includes the defect states that so fast a quench leaves. There one cell's transition can dominate, and so coarse a mesh can exaggerate it. Points that those lowest transitions dominate are left out.", "photon_energy_ev": [0.1, 1.1, 1.6, 2.1, 2.6, 3.1, 3.6, 4.1], "epsilon_2": [0.0, 0.642, 2.911, 6.443, 9.046, 10.424, 10.328, 9.462]}, "each_cells_hse06_gap_between_levels_at_gamma_ev": [1.289, 1.082, 0.534, null, 1.019, 1.287], "hse06_shift_of_the_spectrum_ev": 0.398, "each_cells_refractive_index": [3.105, 3.016, 3.22, 3.129, 3.22, 3.144], "notes_on_the_results": {"why_null": "Values of youngs_modulus_gpa and reuss_lower_bound_on_youngs_modulus_gpa that aren't known to be sound are left out.", "remarks": ["Cell 2 gave no response to a field. The electrons didn't reach self-consistency.", "Cell 3 gave no response to a field. As VASP had left it, its gap in r²SCAN is under 0.25 eV, which is too narrow for a finite field.", "Cell 4 gave no response to a field. As VASP had left it, its gap in r²SCAN is under 0.25 eV, which is too narrow for a finite field.", "HSE06's highest filled and lowest empty levels at Γ may be a defect's.", "HSE06's shift is how much further apart it puts the six levels on each side of the gap, on average, than r²SCAN does.", "Tauc's line is fitted to the cells' mean r²SCAN spectrum of independent electrons, raised by HSE06's shift, where α is 100,000 to 400,000 cm⁻¹.", "The cells that have a spectrum have a mean density of 4.924 g/cm³.", "The index depends on the place and the shape of its cut. With a linear ramp from 0.2 eV below the cut to 0.2 eV above it, in place of the cap, it would be 3.180."]}, "run_times": ["melt and quench on a learned NEP in LAMMPS, and an anneal on PET-MAD-S 1.6, 6 runs (100 atoms): 1,100 to 1,349 s each on 4 vCPUs (AMD EPYC).", "r²SCAN+rVV10 relaxation in our DFT code, 6 runs (100 atoms): 124 to 356 s each on 8 vCPUs (AMD EPYC, Intel Xeon).", "r²SCAN optical spectrum and HSE06 levels in our DFT code, 6 runs (100 atoms): 124 to 356 s each on 16 vCPUs (AMD EPYC, Intel Xeon)."]}